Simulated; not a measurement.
{"formula": "InAlTe2", "space_group": "I-42d", "property": "relaxed structure and formation energy", "method": {"name": "r²SCAN+rVV10", "program": "our DFT code"}, "notes": ["A learned potential took the relaxation's first steps, and DFT finished it. No distortion of lower symmetry was looked for, except any that an order of spins or orbitals brings, so the crystal may be unstable against one.", "The values with spin–orbit coupling rest on a further run, with no atom moved. All the others leave it out. In our tests on six compounds, our DFT code and VASP differed by 0.01 eV per atom on average in the coupling's effect on the formation energy.", "The hull is built from a list of measured and predicted phases of these elements, in the same method. Most of those were relaxed by a learned potential and then loosely by DFT, which in a few left the potential's cell as it was.", "The formation energy is relative to fcc In, fcc Al and trigonal Te.", "The gap in r²SCAN+rVV10 is typically 20 to 30% too narrow, by our tests."], "values": {"formation_energy_eV_per_atom": -0.357, "energy_above_hull_meV_per_atom": 93, "cohesive_energy_eV_per_atom": 3.21, "band_gap_eV": 1.39, "gap_is_direct": false, "least_direct_gap_eV": 1.67, "density_g_per_cm3": 5.01, "volume_Å3_per_atom": 32.86, "magnetic_order": "none", "formation_energy_with_spin_orbit_eV_per_atom": -0.347, "band_gap_with_spin_orbit_eV": 1.31, "least_direct_gap_with_spin_orbit_eV": 1.57, "dimensions_of_bonding": 3, "is_polar": false, "nearest_neighbours_Å": {"Al–Te": 2.62, "In–Te": 3.35}, "neighbours": {"In": "4 Te at 3.35 Å [InTe₄, with angles of 96 and 142°]", "Al": "4 Te at 2.62 Å [AlTe₄, with angles of 100 and 131°]", "Te": "2 Al at 2.62 Å (116° apart) and 2 In at 3.35 Å"}, "lowest_mixture_of_other_formulas": [{"formula": "Al7Te10", "space_group": "R32", "share_of_atoms": 0.607, "formation_energy_eV_per_atom": -0.52, "structure_is_from": "the Materials Project"}, {"formula": "In4Te3", "space_group": "Pnnm", "share_of_atoms": 0.333, "formation_energy_eV_per_atom": -0.377, "structure_is_from": "the Materials Project"}, {"formula": "In", "share_of_atoms": 0.059}], "energy_above_that_mixture_meV_per_atom": 84}, "structure": {"cell": {"a": 7.775, "c": 8.699}, "sites": [["In", "4a", 0, 0, 0], ["Al", "4b", 0, 0, 0.5], ["Te", "8d", 0.322, 0.25, 0.125]], "relaxed_in": "r²SCAN+rVV10", "before_relaxation": {"source": "a calculated one from the Alexandria database", "space_group": "I-42d", "cell": {"a": 7.833, "c": 9.041}, "sites": [["In", "4a", 0, 0, 0], ["Al", "4b", 0, 0, 0.5], ["Te", "8d", 0.3244, 0.25, 0.125]]}}, "notes_on_the_results": {"notes": ["Through its 4 Te, In shares corners with 4 In (In–Te–In 83°) and 8 Al. Through its 4 Te, Al shares corners with 8 In and 4 Al (Al–Te–Al 116°).", "The crystal lies 93 meV per atom above another structure of this formula, one from Alexandria in space group I4/mcm. That structure has a formation energy of −0.451 eV per atom and 30.3 Å³ per atom, and is listed with 8 atoms in its primitive cell. On its own mesh of k-points, that structure's gap is 0.1 eV in r²SCAN+rVV10 (a full calculation, which looks between those k-points, may find it up to 1 eV narrower, or closed).", "No moments survive from a start with parallel spins.", "The band gap is indirect, from a point near k = (0, 0, 0.67) to a point near k = (0.54, 0, 0). The least direct gap lies at a point near k = (0.62, 0, 0). Here k is in the reciprocal axes of the conventional cell."], "on_the_method": {"known_error": "On compounds with a large volume per atom in our tests, it missed measured formation enthalpies by 0.06 eV per atom and volumes by 1.7% on average. Its competing phases and elements may have used any of our builds. Put on one zero, their energies agreed within 0.13 meV per atom in nine of ten, but about one magnetic run in fifty ended in another state."}}, "run_times": {"relaxation_and_ground_state": ["The learned potential PET-MAD, first guess at the structure, which DFT may not use (8 atoms): 10 s on 4 vCPUs (Intel Xeon).", "Our DFT code, r²SCAN+rVV10 single point, 2 runs (8 atoms): 7 s (3×3×3 k-mesh) and 18 s (45 k-points, spin-polarised) on 4 vCPUs (Intel Xeon).", "Our DFT code, r²SCAN+rVV10 relaxation, 2 runs (8 atoms, 45 k-points): 11 s (2 steps) and 20 s (6 steps) on 4 vCPUs (Intel Xeon).", "Our DFT code, r²SCAN+rVV10 relaxation (8 atoms, 192 k-points, 3 steps): 8 s on 16 vCPUs (Intel Xeon).", "Our DFT code, r²SCAN+rVV10 single point with band energies, 4 runs (8 atoms, 45 k-points): from 9 s (bands at 15 k-points) to 16 s (bands at 38 k-points) on 4 vCPUs (Intel Xeon), summing to 51 s.", "Our DFT code, r²SCAN+rVV10+SOC single point with band energies (8 atoms, 3×3×3 k-mesh, bands at 12 k-points): 12 s on 16 vCPUs (Intel Xeon).", "Together these used 13 vCPU-minutes."]}}